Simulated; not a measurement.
{"formula": "AgBiTeO6", "space_group": "P-31c", "property": "Bader charges", "method": {"name": "r²SCAN, with Bader's analysis of the density", "program": "our DFT code", "known_error": "In our tests on over 100 crystals, our DFT code's and VASP's mean charges of an element differed by 0.01 e in the median, and by about 0.3 e at most, in perchlorates, where our DFT code's match a calculation with all the electrons."}, "notes": ["A Bader charge is not an oxidation state: in a salt it's usually smaller, and in an alloy it also counts how the atoms share the space.", "Our own script averages the atoms' charges, and gives any maximum of the density on a bond between two like atoms of a non-metal or metalloid to those atoms.", "Electrons between the atoms, as in an electride, count as an atom's unless the density has a maximum there.", "The values leave out spin–orbit coupling.", "The remaining notes are on the crystal's structure and ground state.", "r²SCAN puts Cu's and Ag's filled d levels too high, so such a compound's gap is typically 0.8 to 1.5 eV too narrow, and can close."], "structure": {"cell": {"a": 5.424, "c": 10.039}, "sites": [["Ag", "2b", 0, 0, 0], ["Bi", "2c", "1/3", "2/3", 0.25], ["Te", "2d", "2/3", "1/3", 0.25], ["O", "12i", 0.0247, 0.3841, 0.6398]], "relaxed_in": "r²SCAN", "starting_structure": "a calculated one from the Alexandria database"}, "values": {"mean_charges_e": {"Ag": 0.85, "Bi": 2.56, "Te": 3.32, "O": -1.12}, "mean_basin_volumes_Å3": {"Ag": 18.6, "Bi": 13.4, "Te": 8.9, "O": 14.5}}, "ground_state": {"method": "r²SCAN", "program": "our DFT code", "energy_above_hull_meV_per_atom": 99, "magnetic_order": "none"}, "run_times": {"this_property": ["Our DFT code, r²SCAN single point with Bader charges (18 atoms, 405 k-points): 11 s on 16 vCPUs (AMD EPYC)."]}}